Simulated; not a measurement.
{"property": "migration barrier of a dopant or an impurity", "host": "TaC", "host_structure": "rock-salt", "guest": "Al", "defect": "Al on a site of Ta, paired with a vacancy of Ta", "definition": "The highest point of the lowest path that was found on which the guest can travel without end in at least one direction, counted from the defect's lowest form (a form is a relaxed local minimum). As for diffusion in equilibrium, the path needn't pass through that form, though a guest that starts there has to get out of it first. Only paths on which the vacancy stays within 4.5 Å of the guest's site count, so the path has any way that the vacancy needs round the guest as well as their exchange. At most one host atom may be on a site of another element, and it has to stay near the guest. It leaves out the energy to form the vacancy.", "method": "Plane-wave PAW DFT in our DFT code, on the host's r²SCAN lattice, with the supercell fixed and all atoms free. Forms were relaxed from many starts and joined by climbing-image elastic bands, in r²SCAN at 420 eV, in 128 sites with 2×2×2 k-points. In all it took 20 relaxations and 25 bands in r²SCAN. r²SCAN's barrier is from single points on the deciding structures, at 520 eV with 4×4×4 k-points. It has no spin polarisation. There is no zero-point, thermal, spin–orbit or added dispersion term.", "known_errors": "r²SCAN missed 10 measured activation energies of solutes in Cu and Al by 0.23 eV on average (at worst 0.56 too low). No other host was checked. The search can miss a lower form or path. A second one, with other random starts and twice the effort, moved 3 of 97 barriers by over 0.1 eV. VASP, on the same structures, came within 0.02 eV of 18 r²SCAN barriers of closed-shell defects in hosts with a gap, on average, and 0.11 at worst.", "doubts": ["Some of these results are doubtful; see the notes after them."], "migration_barrier_eV": {"r2SCAN": 5.0}, "r2SCAN_barrier_is_for_travel": "in all three dimensions", "highest_hop_in_which_the_guest_moves": {"top_over_the_lowest_form_eV": {"r2SCAN": 2.13}, "top_over_its_own_lower_end_in_r2SCAN_as_relaxed_eV": 1.77}, "directions": {"about": "These are r²SCAN's as relaxed, and those by extent count from form A. Directions and planes are in the conventional cell, and stand for their equivalents, which together may span more dimensions than one path does. All but the lowest had a lighter search, and so are upper bounds.", "r2SCAN_barriers_by_extent_of_travel_eV": {"in all three dimensions": 4.83}}, "path": {"about": "Structures and energies here are r²SCAN's as relaxed, before the final single points, and energies count from form A. A letter stands for all of a form's copies by symmetry, and a hop may be taken either way. Up to five of the lowest forms are listed, with those on the path. Other atoms than those named may lie well off their sites.", "forms": {"A": {"r2SCAN_energy_eV": 0.0, "is": "Al on a site of Ta, with a site of Ta empty 4.5 Å from its own. Nearest to the guest are 6 C at 2.11 to 2.21 Å."}, "B": {"r2SCAN_energy_eV": 0.33, "is": "Al on a site of Ta, with a site of Ta empty 3.2 Å from its own. Nearest to the guest are 6 C at 2.13 to 2.29 Å."}, "C": {"r2SCAN_energy_eV": 2.37, "is": "Al on a site of Ta, with a site of Ta empty 3.2 Å from its own. Nearest to the guest are 7 C at 2.04 to 2.40 Å."}, "D": {"r2SCAN_energy_eV": 2.68, "is": "Al on a site of Ta, with a site of Ta empty 4.5 Å from its own. Nearest to the guest are 5 C at 2.17 to 2.21 Å."}, "E": {"r2SCAN_energy_eV": 2.73, "is": "Al on a site of Ta, with a site of Ta empty 3.2 Å from its own. Nearest to the guest are 6 C at 2.12 to 2.40 Å."}}, "hops": [{"hop": 1, "between": ["B", "B"], "largest_moves": "Ta by 3.0 Å", "r2SCAN_energies_along_it_eV": [0.33, 0.9, 2.6, 4.3, 4.83, 4.32, 2.59, 0.85, 0.35], "is_the_highest": true}, {"hop": 2, "between": ["B", "B"], "largest_moves": "Al by 2.9 Å", "r2SCAN_energies_along_it_eV": [0.33, 0.65, 1.62, 2.1, 1.77, 1.08, 0.6, 0.36]}], "a_sequence_of_hops_that_repeats": [1, 2], "at_the_highest_saddle": "Nearest to the guest are 5 C at 2.00 to 2.28 Å.", "r2SCAN_top_of_the_lowest_path_found_that_passes_through_A_as_relaxed_eV": 5.24}, "r2SCAN_as_relaxed_by_sites_in_the_supercell_eV": {"128": 4.83}, "structures": {"about": "The cells are the host's r²SCAN ones. The atoms are those within 4.5 Å of the guest, in Å from it, as r²SCAN relaxed them. The saddle needn't lie beside the lowest form.", "space_group": "Fm-3m (225)", "conventional_cell_ang": [[4.462, 0.0, 0.0], [0.0, 4.462, 0.0], [0.0, 0.0, 4.462]], "supercell_ang": [[0.0, 8.924, 8.924], [8.924, 0.0, 8.924], [8.924, 8.924, 0.0]], "lowest_form": ["Al 0.00 0.00 0.00", "C 0.00 0.00 2.11", "C 0.00 0.00 -2.17", "C 0.00 2.20 0.00", "C 2.20 0.00 0.00", "C -2.20 0.00 0.00", "C 0.00 -2.21 0.00", "Ta 2.22 2.21 0.00", "Ta 0.01 2.21 -2.23", "Ta -2.21 -0.01 -2.22", "Ta 2.21 0.00 -2.23", "Ta -2.22 2.22 0.00", "Ta -2.22 -2.22 0.01", "Ta 0.00 -2.22 -2.22", "Ta 2.22 -2.22 0.00", "Ta 0.00 2.16 2.29", "Ta -2.17 -0.01 2.28", "Ta 2.16 -0.01 2.28", "Ta 0.00 -2.17 2.28", "C 2.23 2.23 -2.22", "C -2.24 2.23 -2.22", "C -2.23 2.23 2.24", "C -2.23 -2.24 -2.22", "C 2.23 2.23 2.24", "C 2.23 -2.24 -2.22", "C 2.23 -2.23 2.24", "C -2.23 -2.23 2.24", "Ta 0.00 4.48 0.00", "Ta 4.48 -0.01 0.00", "Ta 0.00 -0.01 -4.49", "Ta -4.49 0.00 0.00", "Ta 0.00 -4.49 0.00"], "highest_saddle": ["Al 0.00 0.00 0.00", "C 0.15 -1.99 -0.13", "C -2.07 0.23 -0.13", "C 0.15 0.23 2.08", "C 0.25 0.31 -2.21", "C 2.25 0.29 -0.22", "Ta 1.24 1.93 -1.18", "C -0.09 2.58 0.11", "Ta -2.12 -2.03 -0.13", "Ta 0.16 -2.01 2.14", "Ta -2.08 0.24 2.10", "Ta 0.16 -1.97 -2.39", "Ta 2.42 -1.96 -0.13", "Ta -2.07 0.32 -2.35", "Ta 2.37 0.31 2.09", "Ta 0.20 2.48 2.15", "Ta -2.13 2.51 -0.18", "C -2.07 -2.00 2.09", "Ta 2.56 0.08 -2.53", "C -2.06 -1.97 -2.36", "C 2.38 -1.97 2.08", "C -2.10 2.48 2.12", "C 2.40 -2.03 -2.38", "C -2.12 2.48 -2.36", "C 2.39 2.48 2.14", "Ta 0.18 -4.21 -0.15", "Ta -4.33 0.25 -0.13", "Ta 0.15 0.25 4.35", "C 2.58 2.49 -2.56"]}, "notes_on_the_results": {"doubts": ["The lowest form has the vacancy as far from the guest as the definition allows, so they may repel, and be kept together only by the definition. r²SCAN's barrier counts from a separation of 4.5 Å, and leaves out any work to bring the vacancy there."]}, "warnings_in_any_run_including_those_set_aside": {"cutoff_below_recommended": "The cutoff of 420 eV is below the recommended 500 eV.", "neb_end_point": "The last end point has a residual force of 0.176 eV/Å, so the barrier from this end point is underestimated."}, "run_times": ["a stretch of the search, which is many r²SCAN relaxations and elastic bands, in our DFT code, 4 runs (127 atoms): 1,343 to 6,792 s each on 16 vCPUs (AMD EPYC).", "r²SCAN single point, at the higher cutoff and on the finer mesh, in our DFT code, 3 runs (127 atoms): 325 to 420 s each on 16 vCPUs (AMD EPYC)."]}